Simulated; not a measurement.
{"formula": "KAuAt4O12", "space_group": "C2", "property": "Mössbauer parameters", "of": {"nucleus": "197Au"}, "method": {"name": "r²SCAN", "program": "dft", "known_error": "Those of linear gold(I) were 11 to 38% too small, and those of square-planar gold(III) up to 1.9 mm/s off, most of all where the measured one is near zero."}, "notes": ["Spin–orbit coupling is left out, which can move the gradients at and beside Au and At. In our tests it moved some heavy elements' by next to nothing, and Bi's in Bi₂Se₃ by over half.", "The remaining notes are on the crystal's structure and ground state.", "Nearly all the compounds of At from which the hull is built are copies of like elements' compounds, so a missing competing phase is likelier than usual.", "Spin–orbit coupling, left out unless a result names it, is strong in At. In our r²SCAN tests it raised four astatides' formation energies by 0.2 eV per At atom, lowered KAtF₄'s by as much, and narrowed the astatides' gaps by up to 0.9 eV.", "In our tests on compounds of Rh, Ir, Pd, Pt or Au with oxygen or a halogen, the gap in r²SCAN was typically 30 to 50% narrower than HSE06's, which may itself be too wide.", "With spin–orbit coupling a gap in r²SCAN is usually too narrow, so it needn't be nearer the real one than the gap without."], "values": {"sites": {"Au": {"isomer_shift_mm_per_s": null, "quadrupole_splitting_mm_per_s": 1.75, "Vzz_1e21_V_per_m2": 16.4, "asymmetry": 0.16, "Vzz_axis": "along b"}}}, "structure": {"cell": {"a": 12.847, "b": 5.551, "c": 7.921, "beta": 106.91}, "sites": [["K", "2a", 0, 0, 0], ["Au", "2b", 0, 0.8369, 0.5], ["At", "4c", 0.1715, 0.527, 0.3194], ["At", "4c", 0.172, 0.5187, 0.8275], ["O", "4c", 0.0236, 0.4295, 0.2121], ["O", "4c", 0.103, 0.8416, 0.7406], ["O", "4c", 0.1275, 0.8473, 0.4058], ["O", "4c", 0.1581, 0.3833, 0.5886], ["O", "4c", 0.1866, 0.7078, 0.1029], ["O", "4c", 0.1931, 0.2015, 0.1403]], "relaxed_in": "r²SCAN", "starting_structure": "a guess, made by putting other elements into another crystal's structure, with its cell estimated from like compounds, by learned potentials and a fit to DFT's volumes"}, "ground_state": {"method": "r²SCAN", "program": "dft", "energy_above_hull_meV_per_atom": 0, "magnetic_order": "none"}, "notes_on_the_results": {"notes": ["The parameters are for atoms at rest. Velocities are for the γ ray of 77.3 keV. The splitting has the sign of eQVzz, for the ground level's tabulated quadrupole moment Q of +547 mb (Stone, IAEA, INDC(NDS)-0833, 2021).", "At Au the isomer shift comes out as +1.08 mm/s.", "By Löwdin's projections in the DFT code, Au's d orbitals hold 8.97 electrons, and dxy + dx²−y² − (dxz + dyz)/2 − dz² is −0.72, with z along the axis of Vzz. These counts move charge from anions to cations, so they compare only between sites with like neighbours, and to about 0.03 electron. A positive imbalance makes Vzz more positive, but uneven p orbitals, which aren't counted, often outweigh it.", "The isomer shift is against a source in Pt, from the density at the nucleus by a straight line that is fitted to the measured shifts of 12 sites. It misses those by nearly a fifth of their range, so the shift isn't given as a value.", "The remaining notes are on the crystal's structure and ground state.", "The crystal's relaxation began in space group P1 with 18 atoms in the primitive cell, and ended within 0.03 Å of the higher symmetry of space group C2."]}, "run_times": {"this_property": ["r²SCAN single point with electric field gradients (18 atoms, 160 k-points): 85 s on 4 vCPUs (Intel Xeon).", "r²SCAN single point (18 atoms, 160 k-points): 51 s on 16 vCPUs (Intel Xeon).", "Together these used 19 vCPU-minutes."]}}